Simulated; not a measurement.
{"formula": "Ag2Au2Ge", "space_group": "C2/m", "property": "band gap", "method": {"name": "HSE06, without phonons or spin–orbit coupling", "program": "dft", "known_error": "In our tests HSE06 closed several narrow gaps, of up to 0.3 eV, and an optical one of 0.75 eV. A zero can also be false where the real crystal has a lower symmetry."}, "values": {"band_gap_eV": 0.0, "band_gap_with_spin_orbit_eV": null}, "structure": {"cell": {"a": 9.317, "b": 4.461, "c": 8.597, "beta": 97.25}, "sites": [["Ag", "4i", 0.044, 0, 0.3465], ["Ag", "4i", 0.1584, 0, 0.0341], ["Au", "4i", 0.3493, 0, 0.4352], ["Au", "4i", 0.4691, 0, 0.1496], ["Ge", "4i", 0.256, 0, 0.7259]], "relaxed_in": "r²SCAN", "starting_structure": "a calculated one from the Alexandria database"}, "ground_state": {"method": "r²SCAN", "program": "dft", "energy_above_hull_meV_per_atom": 128, "band_gap_eV": 0.0, "band_gap_with_spin_orbit_eV": 0.0, "magnetic_order": "none"}, "notes_on_the_results": {"notes": ["HSE06 with spin–orbit coupling wasn't run, since so plain a metal would have no gap with it either."]}, "run_times": {"this_property": ["HSE06 single point with band energies (10 atoms, 100 k-points, bands at 10 k-points): 53 s on 16 vCPUs (Intel Xeon)."]}}